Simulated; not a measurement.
{"material": "amorphous Ge₂₁Te₄₅S₃₄", "family": "selector and phase-change alloys", "design": {"base": "Te", "second": "Ge", "second_percent": 21, "third": "S", "third_percent": 34, "fourth": null, "fourth_percent": 0}, "nominal_atomic_percent": {"Ge": 21.0, "S": 34.0, "Te": 45.0}, "method": "A learned potential (a NEP) cooled 6 melts of about 100 atoms (starting temperature 1200 K) at 0.7 K/ps, under 0.3 GPa, and another, PET-MAD, annealed them. r²SCAN+rVV10 then relaxed each glass's atoms and volume at 0 K. The melts were cooled under a load, which was chosen to bring six trial glasses near their measured densities. So fast a quench leaves more disorder than a real glass has, and the composition may really crystallise or unmix. VASP then calculated the cells in r²SCAN+rVV10 at one k-point, without spin. A cell counts as relaxed if no force is over 0.15 eV/Å. A learned potential proposes how the ions follow a strain or a field, and directions in which it slides are pinned. That can leave one cell's modulus a fifth too high. The moduli are Voigt's averages, an upper bound. Neighbours are counted within 0.4 Å of the sum of their covalent radii but not across four-membered rings, and their means are over the atoms. The mean bond length averages each kind of bond's median. The formation energy is from the elements' crystals and molecules, whose runs had their own cutoff and k-meshes, with no correction. The electrons' responses are plain r²SCAN's. The spectrum is of independent electrons on a finer mesh, with the empty bands raised by HSE06's shift. Tauc's line is fitted where α is 100,000 to 400,000 per cm. The index is at 1550 nm, from that spectrum alone. The index leaves out the defects' absorption, below the Tauc gap or under 0.25 eV in r²SCAN. A nearly gapless cell's index can be a fifth from the others'.", "check_against_measurements": {"summary": "Against measurements on chalcogenide films and glasses, this method's mean error, and its root-mean-square error in a change, were: density 3% low and 4% (32 cases, and 1 with no value); Young's modulus 14% low and 20% (32 cases); index 7% high and 11% (18 cases); dielectric constant κ 4% high and 24% (8 cases, and 2 with no value); Tauc gap 22% low and 29% (27 cases). Over amorphous materials of all sorts, they were 1% high and 2% for 50 bond lengths, and 1% high and 13% for 53 coordination numbers. Between like materials the Tauc gap did no better than predicting no change. There were too few cases to judge dielectric constant κ. No formation energy or thermal conductivity was compared.", "properties": {"density": {"bar": "met", "least_change_taken_as_resolved": "10%"}, "Young's modulus": {"bar": "missed, with an error in a change of 20%, against a bar of 13% and 44% for predicting no change", "least_change_taken_as_resolved": "22%"}, "refractive index": {"bar": "missed, with an error in a change of 11%, against a bar of 3.5% and 22% for predicting no change", "least_change_taken_as_resolved": "13%"}, "mean bond length": {"bar": "missed, with an error in a change of 2.7% among films, against a bar of 2% and 22% for predicting no change", "least_change_taken_as_resolved": "4%"}, "mean coordination number": {"bar": "missed, with an error in a change of 13% (15% among films), against a bar of 10% and 69% for predicting no change", "least_change_taken_as_resolved": "17%"}}, "failed": {"Tauc gap, between like materials": "an error in a change of 29%, against a bar of 9% and 24% for predicting no change"}}, "remarks": ["Tauc's line is fitted to the cells' mean r²SCAN spectrum of independent electrons, raised by that much, where α is 100,000 to 400,000 cm⁻¹."], "density_g_per_cm3": {"mean": 4.402, "standard_error": 0.022, "cells": 6}, "youngs_modulus_gpa": {"mean": 19.204, "standard_error": 1.007, "cells": 6}, "refractive_index": {"mean": 3.424, "standard_error": 0.098, "cells": 4}, "static_dielectric_constant": {"mean": 18.214, "standard_error": 1.027, "cells": 2}, "tauc_gap_ev": {"mean": 0.85, "standard_error": 0.087, "cells": 4}, "mean_coordination": {"mean": 2.487, "standard_error": 0.02, "cells": 6}, "mean_bond_length_angstrom": {"mean": 2.474, "standard_error": 0.005, "cells": 6}, "formation_energy_ev_per_atom": {"mean": -0.097, "standard_error": 0.003, "cells": 6}, "reuss_lower_bound_on_youngs_modulus_gpa": 17.297, "neighbours": {"Ge": {"S": {"number": 3.071, "median_distance_angstrom": 2.245}, "Te": {"number": 0.905, "median_distance_angstrom": 2.605}}, "S": {"Ge": {"number": 1.897, "median_distance_angstrom": 2.245}, "Te": {"number": 0.103, "median_distance_angstrom": 2.432}}, "Te": {"Ge": {"number": 0.422, "median_distance_angstrom": 2.605}, "S": {"number": 0.078, "median_distance_angstrom": 2.432}, "Te": {"number": 1.659, "median_distance_angstrom": 2.806}}}, "spectrum": {"note": "Near and below the gap it includes the defect states that so fast a quench leaves.", "photon_energy_ev": [0.4, 0.9, 1.4, 1.9, 2.4, 2.9, 3.4, 3.9], "epsilon_2": [0.0, 1.708, 3.815, 7.39, 9.562, 9.969, 9.01, 7.561]}, "notes_on_the_results": {"remarks": ["Cell 2 gave no response to a field. Its ε∞ was very uneven or far too large, as a level in the gap can make it, and is left out.", "Cell 3 gave no response to a field. Its gap in r²SCAN is under 0.25 eV, which is too narrow for a finite field.", "HSE06's highest filled and lowest empty levels at Γ, which may be a defect's, lie 1.16, 0.78, 0.51, 0.80 eV apart in the cells. It puts the six levels on each side of the gap 0.39 eV further apart, on average, than r²SCAN does.", "The cells' own indices are 3.278, 3.669, 3.256, 3.477, and those cells' mean density is 4.425 g/cm³."]}, "run_times": ["melt and quench on a learned NEP in LAMMPS, and an anneal on PET-MAD-S 1.6, 6 runs (100 atoms): 2,060 to 2,204 s each on 4 vCPUs (AMD EPYC).", "r²SCAN+rVV10 relaxation in VASP, 6 runs (100 atoms): 733 to 1,807 s each on 16 vCPUs (AMD EPYC, Intel Xeon).", "r²SCAN response to a field in VASP, 3 runs (100 atoms): 1,658 to 3,695 s each on 16 vCPUs (AMD EPYC, Intel Xeon).", "r²SCAN+rVV10 force constants in VASP, 3 runs (100 atoms): 569 to 892 s each on 16 vCPUs (AMD EPYC, Intel Xeon).", "r²SCAN+rVV10 elastic constants in VASP, 6 runs (100 atoms): 828 to 1,270 s each on 16 vCPUs (AMD EPYC, Intel Xeon).", "HSE06 levels in VASP, 4 runs (100 atoms): 163 to 213 s each on 16 vCPUs (AMD EPYC, Intel Xeon).", "r²SCAN optical spectrum in VASP, 4 runs (100 atoms): 552 to 891 s each on 16 vCPUs (AMD EPYC, Intel Xeon).", "r²SCAN response to a field in VASP, with no result: 175 s on 16 vCPUs (AMD EPYC)."]}